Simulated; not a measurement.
{"formula": "Hf4Ni3Pt", "space_group": "Pmm2", "property": "Bader charges", "method": {"name": "r²SCAN, with Bader's analysis of the density", "program": "our DFT code", "known_error": "In our tests on over 100 crystals, our DFT code's and VASP's mean charges of an element differed by 0.01 e in the median, and by about 0.3 e at most, in perchlorates, where our DFT code's match a calculation with all the electrons."}, "notes": ["Sites are numbered by element in the order of the structure's list, and are given only where an element's atoms differ by 0.05 e or more.", "A Bader charge is not an oxidation state: in a salt it's usually smaller, and in an alloy it also counts how the atoms share the space.", "Our own script averages the atoms' charges, and gives any maximum of the density on a bond between two like atoms of a non-metal or metalloid to those atoms.", "Electrons between the atoms, as in an electride, count as an atom's unless the density has a maximum there.", "The values leave out spin–orbit coupling."], "structure": {"cell": {"a": 3.272, "b": 4.121, "c": 9.929}, "sites": [["Hf", "1a", 0, 0, 0], ["Hf", "1b", 0, 0.5, 0.2949], ["Hf", "1c", 0.5, 0, 0.5076], ["Hf", "1d", 0.5, 0.5, 0.7775], ["Ni", "1a", 0, 0, 0.7275], ["Ni", "1b", 0, 0.5, 0.5636], ["Ni", "1c", 0.5, 0, 0.2403], ["Pt", "1d", 0.5, 0.5, 0.0616]], "relaxed_in": "r²SCAN", "starting_structure": "a calculated one from the Alexandria database"}, "values": {"mean_charges_e": {"Hf": 1.58, "Ni": -1.43, "Pt": -2.02}, "charges_of_unlike_sites_e": {"Hf1": 1.68, "Hf2": 1.55, "Hf3": 1.51, "Hf4": 1.56, "Ni1": -1.5, "Ni2": -1.52, "Ni3": -1.27}, "mean_basin_volumes_Å3": {"Hf": 14.1, "Ni": 18.0, "Pt": 23.6}}, "ground_state": {"method": "r²SCAN", "program": "our DFT code", "energy_above_hull_meV_per_atom": 17, "magnetic_order": "none"}, "run_times": {"this_property": ["Our DFT code, r²SCAN single point with Bader charges (8 atoms, 672 k-points): 1.9 min on 4 vCPUs (AMD EPYC)."]}}